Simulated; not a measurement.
{"formula": "Ti2SnC", "space_group": "P6_3/mmc", "property": "the elastic constants, and the bulk, shear and Young's moduli, in HSE06", "method": {"name": "small strains in HSE06, starting from the crystal as relaxed in HSE06", "program": "dft", "run_in": "HSE06", "as_run": ["The DFT code strained the relaxed crystal in HSE06. Its stresses are corrected for a coarse k-mesh by runs of r²SCAN. r²SCAN has next to no gap there, so a second coarse mesh checks that correction."], "in_general": "The crystal is relaxed in HSE06, with D3 dispersion if its ground state is in HSE06+D3 or has layers, chains or molecules, and strained slightly along each independent direction, in its magnetic order. Each cell's atoms are relaxed on a coarse k-mesh, and r²SCAN's change of stress on a fine one corrects for that, except in magnetic, correlated or nearly gapless insulators. The moduli are Hill's means at 0 K. The DFT code relaxes the crystal and each strained cell's atoms, and gives the stresses. Our own scripts combine them and fit the constants.", "caveats": ["Those differ slightly, which adds to the error of any difference between the runs, and can by itself fail a check."]}, "values": {"bulk_modulus_in_HSE06_in_GPa": 148, "shear_modulus_in_HSE06_in_GPa": 103, "Young's_modulus_in_HSE06_in_GPa": 251}, "structure": {"cell": {"a": 3.141, "c": 13.769}, "sites": [["Ti", "4f", "1/3", "2/3", 0.5798], ["Sn", "2c", "1/3", "2/3", 0.25], ["C", "2a", 0, 0, 0]], "relaxed_in": "HSE06", "starting_structure": "a calculated one from the Materials Project"}, "notes_on_the_results": {"notes": ["The DFT code strained the relaxed crystal in HSE06. Its stresses are corrected for a coarse k-mesh by runs of r²SCAN. r²SCAN has next to no gap there, so a second coarse mesh checks that correction.", "Elastic constants in GPa (atoms relaxed under strains of about 2%, x along a and y in the plane of a and b): C₁₁ = 291, C₁₂ = 93.6, C₁₃ = 69.8, C₃₃ = 287, C₄₄ = 103.", "A polycrystal, by Hill's mean: bulk modulus 148 GPa, shear modulus 103 GPa, Young's modulus 251 GPa, Poisson's ratio 0.22.", "With 243 k-points on the coarse mesh in place of 128, the bulk and shear moduli are 148 and 103 GPa, and single strains' stiffnesses move by up to 1%.", "Held at HSE06's lattice and not its own, and with its atoms relaxed, r²SCAN gives a bulk modulus of 154 GPa and a shear modulus of 104 GPa."], "on_the_method": {"caveats": ["With 243 k-points on the coarse mesh in place of 128, the bulk and shear moduli are 148 and 103 GPa, and single strains' stiffnesses move by up to 1%."]}}, "run_times": {"this_calculation": ["r²SCAN relaxation in a fixed cell for the elastic constants, 5 runs (8 atoms, 2,420 k-points): from 14 s (4 steps) to 68 s (5 steps) on 16 vCPUs (AMD EPYC), summing to 3.0 min.", "HSE06 relaxation in a fixed cell for the elastic constants, 4 runs (8 atoms, 128 k-points): from 50 s (4 steps) to 3.7 min (5 steps) on 16 vCPUs (AMD EPYC), summing to 7.4 min.", "r²SCAN single point for the elastic constants, 8 runs (8 atoms): from 6 s (128 k-points) to 10 s (243 k-points) on 4 vCPUs, summing to 54 s.", "r²SCAN single point for the elastic constants, 2 runs (8 atoms, 2,420 k-points): 16 to 17 s each on 4 vCPUs (Intel Xeon).", "r²SCAN single point for the elastic constants, 2 runs (8 atoms, 2,420 k-points): 14 to 15 s each on 16 vCPUs (AMD EPYC).", "HSE06 single point for the elastic constants, 4 runs (8 atoms, 243 k-points): 32 to 89 s each on 16 vCPUs (AMD EPYC), summing to 3.7 min.", "Together these used 4.0 vCPU-hours."]}}